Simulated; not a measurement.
{"formula": "NiGa2CrO6", "space_group": "C2/c", "property": "magnetic ground state among collinear orders", "method": {"name": "r²SCAN+U (U = 2.4 eV on Ni and 1 eV on Cr)", "program": "dft", "known_error": "On oxides and halides with a U in our tests, it told rightly whether a magnet has a net moment or is an antiferromagnet in 158 of 184, missed measured ordered moments by 0.3 μB on average, and gave an order to 10 of 11 that really have none. Its competing phases and elements may have used any of our builds. Put on one zero, their energies agreed within 0.13 meV per atom in nine of ten, but about one magnetic run in fifty ended in another state."}, "notes": ["The moments are spins alone, and a site's is that within a sphere whose radius is about 0.4 of its atom's shortest bond.", "A label such as O1 counts that element's sites, in the structure's order.", "The polarisation is averaged over about 0.1 eV."], "caution": "Some of these results are doubtful; see the notes after them.", "structure": {"cell": {"a": 9.421, "b": 8.807, "c": 5.117, "beta": 98.77}, "sites": [["Ni", "4e", 0, 0.0847, 0.25], ["Ga", "8f", 0.1889, 0.4047, 0.301], ["Cr", "4e", 0, 0.7371, 0.25], ["O", "8f", 0.1058, 0.2519, 0.088], ["O", "8f", 0.1135, 0.0968, 0.6286], ["O", "8f", 0.1306, 0.4139, 0.6313]], "relaxed_in": "r²SCAN+U (U = 2.4 eV on Ni and 1 eV on Cr)", "starting_structure": "a calculated one from the Alexandria database"}, "values": {"magnetic_order": "ferromagnetic", "kind_of_order_is_decided_in_this_method": false, "net_moment_μB_per_formula_unit": 4.0, "magnetisation_T": 0.44, "site_moments_μB": {"Ni": 1.65, "Cr": 1.86, "O1": -0.08, "O2": 0.06}, "spin_polarisation_at_fermi_level_percent": 100, "whole_band_gap_of_the_insulating_spin_eV": 3.43, "list_of_orders": [{"order": "parallel spins", "energy_meV_per_magnetic_atom": 0}, {"order": "spins opposed in all of the Ni–Ni pairs at 2.96 Å and half of the Cr–Ni pairs at 4.90 Å", "energy_meV_per_magnetic_atom": 1.1}, {"order": "spins opposed in all of the Ni–Ni pairs at 2.96 Å and none of the Cr–Ni pairs at 4.90 Å", "energy_meV_per_magnetic_atom": 1.1}, {"order": "Cr opposed to Ni (spins opposed in none of the Ni–Ni pairs at 2.96 Å and all of the Cr–Ni pairs at 4.90 Å)", "energy_meV_per_magnetic_atom": 16.2}]}, "ground_state": {"method": "r²SCAN+U", "program": "dft", "energy_above_hull_meV_per_atom": 70}, "notes_on_the_results": {"notes": ["By their coarse meshes of k-points, the list's energies can be several meV off.", "The magnetic order is undecided, since the lowest states are too close to rank with confidence. One of them has opposed spins and no net moment, and the values are for another.", "This is the lowest state found from 29 collinear starts. The list's distances and energies, per Ni or Cr atom, are from rougher runs with fewer k-points, on the structure relaxed from parallel spins. With the full k-points, and relaxed only where that promised a gain, the best other state lies 1.1 meV per Ni or Cr atom higher. The gap depends on the order: in r²SCAN+U and on the same k-points, another state, with opposed spins and no net moment, has a gap of 0.20 eV. The list leaves out further states, from +1.6 up.", "The electrons with a U may settle in several states, and this is the lowest that a search found in this cell.", "It is a half-metal, with its gap in the minority spin.", "The crystal comes out as a metal with its U, which suits insulators: a U favours moments, and an order of charges or orbitals that would open a gap can be missed."]}}